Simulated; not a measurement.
{"formula": "La2Rh4AuGe3", "space_group": "P-4m2", "property": "relaxed structure and formation energy", "method": {"name": "r²SCAN", "program": "dft", "known_error": "On alloys and other crystals with few anions or none in our tests, it missed measured formation enthalpies by 0.05 eV per atom and volumes by 1.5% on average. Its competing phases and elements may have used any of our builds. Put on one zero, their energies agreed within 0.13 meV per atom in nine of ten, but about one magnetic run in fifty ended in another state."}, "notes": ["A learned potential took the relaxation's first steps, and DFT finished it. No distortion of lower symmetry was looked for, except any that an order of spins or orbitals brings, so the crystal may be unstable against one.", "The values with spin–orbit coupling rest on a further run, with no atom moved. All the others leave it out.", "The hull is built from a list of measured and predicted phases of these elements, in the same method. Most of those were relaxed by a learned potential and then loosely by DFT, which in a few left the potential's cell as it was.", "In our tests the cohesive energies of 22 transition metals missed by 0.4 eV per atom on average, and a compound carries its elements' errors in proportion.", "The states at the Fermi level are averaged over about 0.1 eV.", "A label such as Rh1 counts that element's sites, in the structure's order.", "The formation energy is relative to double hcp La, fcc Rh, fcc Au and diamond Ge.", "Our list of phases has no other structure of this formula, so none was compared."], "structure": {"cell": {"a": 4.243, "c": 10.559}, "sites": [["La", "2g", 0, 0.5, 0.2558], ["Rh", "1a", 0, 0, 0], ["Rh", "1b", 0.5, 0.5, 0], ["Rh", "2g", 0, 0.5, 0.6507], ["Au", "1c", 0.5, 0.5, 0.5], ["Ge", "1d", 0, 0, 0.5], ["Ge", "2g", 0, 0.5, 0.8794]], "relaxed_in": "r²SCAN", "before_relaxation": {"source": "a calculated one from the Alexandria database", "space_group": "P-4m2", "cell": {"a": 4.253, "c": 10.711}, "sites": [["La", "2g", 0, 0.5, 0.2546], ["Rh", "1a", 0, 0, 0], ["Rh", "1b", 0.5, 0.5, 0], ["Rh", "2g", 0, 0.5, 0.6525], ["Au", "1c", 0.5, 0.5, 0.5], ["Ge", "1d", 0, 0, 0.5], ["Ge", "2g", 0, 0.5, 0.8794]]}}, "values": {"formation_energy_eV_per_atom": -0.834, "energy_above_hull_meV_per_atom": 87, "cohesive_energy_eV_per_atom": 5.3, "band_gap_eV": 0.0, "states_at_fermi_level_per_eV_per_atom": 0.49, "unenhanced_sommerfeld_coefficient_mJ_per_K2_per_mol_of_atoms": 1.16, "density_g_per_cm3": 9.65, "volume_Å3_per_atom": 19.01, "magnetic_order": "none", "formation_energy_with_spin_orbit_eV_per_atom": -0.836, "band_gap_with_spin_orbit_eV": 0.0, "states_at_fermi_level_with_spin_orbit_per_eV_per_atom": 0.5, "dimensions_of_bonding": 3, "is_polar": false, "nearest_neighbours_Å": {"Rh–Ge": 2.42, "Rh–Au": 2.65, "La–Rh": 3.16}, "neighbours": {"La": "8 Rh (4 at 3.16 and 4 at 3.43 Å), 6 Ge (4 at 3.32 and 2 at 3.34 Å) and 2 Au at 3.34 Å [1 more Ge at 3.97 Å]", "Rh1 and Rh2": "4 Ge at 2.47 Å, 4 Rh at 3.00 Å and 4 La at 3.43 Å", "Rh3": "3 Ge (1 at 2.42 and 2 at 2.65 Å), 2 Au at 2.65 Å and 4 La at 3.16 Å", "Au": "4 Rh at 2.65 Å, 4 Ge at 3.00 Å and 4 La at 3.34 Å [distorted cuboctahedron]", "Ge1": "4 Rh at 2.65 Å, 4 Au at 3.00 Å and 4 La at 3.34 Å [distorted cuboctahedron]", "Ge2": "5 Rh (1 at 2.42 and 4 at 2.47 Å) and 4 La at 3.32 Å [1 more La at 3.97 Å]"}, "shortest_distances_of_other_pairs_Å": {"Ge–Ge": 3.93}, "lowest_mixture_of_other_formulas": [{"formula": "LaRh3Ge2", "space_group": "Imma", "share_of_atoms": 0.6, "formation_energy_eV_per_atom": -0.911, "structure_is_by_analogy": true}, {"formula": "LaRh2Ge2", "space_group": "I4/mmm", "share_of_atoms": 0.25, "formation_energy_eV_per_atom": -0.967, "structure_is_from": "the Materials Project"}, {"formula": "LaAu2", "space_group": "Imma", "share_of_atoms": 0.15, "formation_energy_eV_per_atom": -0.883, "structure_is_from": "the Materials Project"}], "energy_above_that_mixture_meV_per_atom": 87}, "notes_on_the_results": {"notes": ["No lower state came from starting with parallel or opposed spins."]}, "run_times": {"relaxation_and_ground_state": ["The learned potential PET-MAD, first guess at the structure, which DFT may not use (10 atoms): 14 s on 4 vCPUs (AMD EPYC).", "r²SCAN single point, 8 runs (10 atoms): from 16 s (216 k-points, light settings) to 41 s (196 k-points, spin-polarised, light settings) on 4 vCPUs (Intel Xeon), summing to 3.8 min.", "r²SCAN single point, 4 runs (20 atoms, spin-polarised, light settings): from 21 s to 56 s (both of those: 108 k-points) on 16 vCPUs, summing to 2.2 min.", "r²SCAN relaxation (10 atoms, 196 k-points, 6 steps): 48 s on 4 vCPUs (Intel Xeon).", "r²SCAN single point with band energies (10 atoms, 256 k-points, bands at 126 k-points): 23 s on 16 vCPUs (Intel Xeon).", "r²SCAN single point with density of states (10 atoms, 147 k-points, 1,176-point k-mesh for the density of states): 49 s on 4 vCPUs (Intel Xeon).", "r²SCAN+SOC single point with density of states (10 atoms, 147 k-points, 1,176-point k-mesh for the density of states): 35 s on 16 vCPUs (AMD EPYC).", "Together these used 73 vCPU-minutes."]}}